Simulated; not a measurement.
{"formula": "MoSi2", "space_group": "P6_222", "property": "a dopant's or impurity's charge states, levels and formation energy", "of": {"defect": "Te on Si's site"}, "series": ["Guests on Si's site in MoSi2 (P6_222)", "Te on Si's site in different crystals"], "results": {"r²SCAN": {"method": {"name": "r²SCAN supercell at one k-point, searched from several starting structures in PBEsol, corrected for its size, and set against HSE06's band edges, with the energies of the states that are stable or nearly so from a larger supercell of 162 atoms at four k-points", "program": "VASP 6.6.1 for the supercells and the alignment of the band edges, and our DFT code for the host's permittivities, gap in HSE06 and competing phases, with our own scripts for the search, the relaxations and the size correction", "known_error": "As it's run here, against 16 measured levels of s and p elements on a site (12 in Si or Ge), this method was 0.09 eV off on average, or 7% of the gap (34% at worst), where guessing mid-gap is 31% off. That passed our mark. It gave no value for 2 more. For impurities of all sorts it missed our pass mark in Ge, since it lacked over a fifth of the levels and it often mistook the change from one guest to another: 29 levels were 24% of the gap off on average, and mostly too high. The tests of the method as it's run here weren't blind: the calculation, and our rules for which values count, were refined after results on those cases had been seen, though nothing was fitted to them. Formation energies were checked only for 8 interstitial 3d metals in Si, and were 0.43 eV (16%) from measured ones on average, and mostly too low.", "formation_energies": "They are VASP's, all shifted by under 0.01 eV, which is our DFT code's difference from it on single points at a charge of +2, each with its own elements. That is because VASP's PAW files here are lighter."}, "values": {"host_band_gap_in_HSE06_eV": 0.54, "stable_charges": [2, 1, 0], "further_charges_may_be_stable": true, "transition_levels": [{"charges": "+2/+1", "rests_on": "a hydrogen-like model with r²SCAN's band mass", "above_valence_band_eV": 0.53, "below_conduction_band_eV": 0.01, "kind": "shallow donor"}, {"charges": "+1/0", "rests_on": "a hydrogen-like model with r²SCAN's band mass", "above_valence_band_eV": 0.54, "below_conduction_band_eV": 0.0, "kind": "shallow donor"}], "formation_energy_with_fermi_level_at_valence_band_top_eV": {"+2": 3.65, "+1": 4.17, "0": 4.71}, "formation_energy_with_fermi_level_in_mid_gap_eV": 4.18, "growth_for_these_energies": {"favours_the_defect": "most", "chemical_potentials_from_elements_at_0_K_eV": {"Te": -0.28, "Si": -0.49}, "in_equilibrium_with": ["solid MoTe₂ from the Materials Project"]}}, "bader_charges": {"method": "Bader's partition of r²SCAN's density in our DFT code, on VASP's structures and spins, in units of e. They are usually much smaller than formal charges.", "doubt": "For this defect, or for many in silicon, our DFT code warned of the partition, or left some electrons in basins without a nucleus. So all these charges may be far off.", "by_the_cell's_charge": {"+2": {"guest": -0.3, "atom_that_it_replaces": -0.09, "nearest_neighbours": [{"element": "Mo", "count": 5, "mean_charge": 0.23, "in_the_perfect_crystal": 0.18}, {"element": "Si", "count": 7, "mean_charge": -0.06, "in_the_perfect_crystal": -0.09}]}}}, "second_code": {"method": "Our DFT code repeated the stable states in r²SCAN as single points on VASP's structures and spins, with its own PAW files and its own energies of the elements. It then searched each for a lower electronic state, with the spin free and the atoms held. The structures, the band edges, any change in a larger supercell and any hydrogen-like estimate are taken from the first calculation, so those aren't checked.", "formation_energy_from_the_elements_in_mid_gap": {"VASP_eV": 4.39, "dft_eV": 4.39, "difference_as_percent": -0.1}, "search_by_charge": {"+2": "It found no state more than 0.05 eV lower."}}}, "HSE06": {"method": {"name": "HSE06 supercell at one k-point, with the atoms relaxed from where r²SCAN left them after a search in PBEsol, and corrected for its size, with r²SCAN's changes of energy in a larger supercell of 162 atoms at four k-points", "program": "Our DFT code, after the semilocal runs in VASP 6.6.1, with our own scripts for the search, the relaxations and the size correction", "known_error": "As it's run here, against 18 measured levels of s and p elements on a site (13 in Si or Ge), this method was 0.08 eV off on average, or 9% of the gap (36% at worst), and mostly too high, where guessing mid-gap is 32% off. That passed our mark. For impurities of all sorts it missed our pass mark in Ge, since it lacked over a fifth of the levels and it often mistook the change from one guest to another: 30 levels were 24% of the gap off on average, and mostly too high. The tests of the method as it's run here weren't blind: the calculation, and our rules for which values count, were refined after results on those cases had been seen, though nothing was fitted to them."}, "values": {"host_band_gap_eV": 0.54, "stable_charges": null, "transition_levels": [{"charges": "+2/0", "above_valence_band_eV": null, "below_conduction_band_eV": null}]}}, "DD-RSH-CAM": {"method": {"name": "DD-RSH-CAM supercell at one k-point, with the atoms relaxed from where r²SCAN left them after a search in PBEsol, and corrected for its size, with r²SCAN's changes of energy in a larger supercell of 162 atoms at four k-points", "program": "Our DFT code, after the semilocal runs in VASP 6.6.1, with our own scripts for the search, the relaxations and the size correction", "known_error": "As it's run here, against 16 measured levels of s and p elements on a site (13 in Si or Ge), this method was 0.10 eV off on average, or 10% of the gap (42% at worst), and mostly too high, where guessing mid-gap is 31% off. That passed our mark. It gave no value for 2 more. For impurities of all sorts it missed our pass mark in Ge, since it lacked over a fifth of the levels and it often mistook the change from one guest to another: 30 levels were 23% of the gap off on average, and mostly too high. The tests of the method as it's run here weren't blind: the calculation, and our rules for which values count, were refined after results on those cases had been seen, though nothing was fitted to them."}, "values": {"host_band_gap_eV": 0.36, "stable_charges": [2, 1, 0], "further_charges_may_be_stable": true, "transition_levels": [{"charges": "+2/+1", "above_valence_band_eV": 0.34, "below_conduction_band_eV": 0.02, "doubt": "One of its states may have a widely spread carrier, so it is less sure"}, {"charges": "+1/0", "above_valence_band_eV": 0.35, "below_conduction_band_eV": 0.01, "doubt": "One of its states may have a widely spread carrier, so it is less sure"}]}}}, "agreement": "The functionals r²SCAN and DD-RSH-CAM agree that this defect can turn positive (a donor level), and that it is stable at a charge of +2, +1 and 0. A level counts here however deep it is, and needn't dope the crystal. Further charges may be stable in each. The defect has no settled list of charges in HSE06. Of the levels that can be compared, (+2/+1) differs most: r²SCAN and DD-RSH-CAM put it 98% and 94% of the way up their gaps, and differ by 4% of the gap. In r²SCAN it is taken as shallow, with a hydrogen-like model's depth. Levels that aren't settled in HSE06 are left out of this comparison, and may differ more. These results aren't independent: the hybrids start from r²SCAN's structures and spins, or from each other's, and try no other charge, and r²SCAN takes HSE06's band edges.", "formation_energy_from_the_elements_in_mid_gap": {"about": "The guest comes from its element at 0 K, and any atom that it replaces returns to its own, so no compound limits their chemical potentials. The Fermi level is in the middle of HSE06's gap, and each method has its own lowest charge there. The elements have r²SCAN's structures and magnetic orders in each method, but for weak moments and moves worth under 0.05 eV, and any change that r²SCAN found in a larger supercell is added in each. Unless it's noted otherwise, the r²SCAN and rev-vdW-DF2 values are VASP's, shifted by our DFT code's difference from it on single points in r²SCAN. The HSE06 value comes from the same code and supercells as its levels, with no dispersion forces. The rev-vdW-DF2 value comes from single points in VASP on r²SCAN's structures and spins, at each charge within 0.5 eV of the lowest in r²SCAN. HSE06's and rev-vdW-DF2's formation energies haven't been checked against measurements.", "r²SCAN": {"program": "VASP, shifted towards our DFT code", "charge": 2, "energy_eV": 4.39}, "HSE06": {"no_value": "It isn't settled in this method."}, "rev-vdW-DF2": {"program": "VASP, shifted towards our DFT code", "charge": 2, "energy_eV": 4.46}, "agreement": {"on_the_sign": "they agree", "spread_eV": 0.07, "spread_as_percent_of_the_mean_size": 2}}, "explaining_quantities": {"about": "These are for the first supercell, and the charges that came out stable, except those whose energy is only an estimate. Each functional relaxes from the last one's structure, and stops once it's predicted to gain under 8 meV more (16 in r²SCAN, after its first step), so distances may be a few hundredths of an Å off its own minimum, or still the last one's. One k-point can split bonds that should be equal, by as much as 6% for a soft centre in a narrow gap, and so a splitting of that size doesn't show a real distortion. A guest's move off its site may be false too. Orbitals are Kohn–Sham ones at the supercell's one k-point, which misses the band edges, and count from that functional's own valence-band top with no correction for the cell's charge, so they aren't transition levels. The nearest atoms needn't all be bonded.", "host_band_edges_on_r²SCAN's_structure_with_the_mean_potentials_aligned": {"r²SCAN": {"valence_band_top_eV": 0.0, "conduction_band_bottom_eV": 0.16}, "HSE06": {"valence_band_top_eV": -0.21, "conduction_band_bottom_eV": 0.32}}, "host_static_permittivity_in_r²SCAN_principal_values": [47.0, 55.0, 55.0], "r²SCAN": {"moments_and_shares": "within VASP's atomic spheres", "nearest_atoms_of_the_replaced_atom_Å": {"Si": [2.54, 2.56, 2.6, 2.66, 2.68, 3.14, 3.15], "Mo": [2.56, 2.57, 2.63, 2.64, 2.67]}, "by_charge": {"+2": {"no_atom_moved_in_this_functional": true, "nearest_atoms_Å": {"Mo": [2.61, 2.63, 2.66, 2.66, 2.7], "Si": [2.7, 2.71, 2.72, 2.78, 2.8, 3.17, 3.17]}, "guest_off_its_site_Å": 0.01, "largest_move_of_a_host_atom_Å": 0.17, "the_cell's_moment_μB": 0, "highest_filled_orbital": {"eV": -0.39, "percent_on_the_guest": 0}, "lowest_empty_orbital": {"eV": 0.46, "percent_on_the_guest": 4}}}}, "HSE06": {"moments_and_shares": "Hirshfeld's and Voronoi's, in our DFT code", "nearest_atoms_of_the_replaced_atom_Å": {"Si": [2.54, 2.56, 2.6, 2.66, 2.68, 3.14, 3.15], "Mo": [2.56, 2.57, 2.63, 2.64, 2.67]}, "by_charge": {"+2": {"is_settled": false, "nearest_atoms_Å": {"Mo": [2.61, 2.62, 2.65, 2.66, 2.69], "Si": [2.7, 2.71, 2.72, 2.78, 2.79, 3.17, 3.17]}, "guest_off_its_site_Å": 0.02, "largest_move_of_a_host_atom_Å": 0.17, "the_cell's_moment_μB": 0, "highest_filled_orbital": {"eV": -0.41, "percent_on_the_guest": 1}, "lowest_empty_orbital": {"eV": 0.85, "percent_on_the_guest": 3}}, "0": {"is_settled": false, "nearest_atoms_Å": {"Mo": [2.65, 2.67, 2.68, 2.7, 2.77], "Si": [2.7, 2.72, 2.73, 2.77, 2.78, 3.14, 3.18]}, "guest_off_its_site_Å": 0.03, "largest_move_of_a_host_atom_Å": 0.17, "the_cell's_moment_μB": 0, "highest_filled_orbital": {"eV": 0.25, "percent_on_the_guest": 4}, "lowest_empty_orbital": {"eV": 0.89, "percent_on_the_guest": 3}}}}, "DD-RSH-CAM": {"moments_and_shares": "Hirshfeld's and Voronoi's, in our DFT code", "nearest_atoms_of_the_replaced_atom_Å": {"Si": [2.54, 2.56, 2.6, 2.66, 2.68, 3.14, 3.15], "Mo": [2.56, 2.57, 2.63, 2.64, 2.67]}, "by_charge": {"+2": {"no_atom_moved_in_this_functional": true, "nearest_atoms_Å": {"Mo": [2.61, 2.63, 2.66, 2.66, 2.7], "Si": [2.7, 2.71, 2.72, 2.78, 2.8, 3.17, 3.17]}, "guest_off_its_site_Å": 0.01, "largest_move_of_a_host_atom_Å": 0.17, "the_cell's_moment_μB": 0, "highest_filled_orbital": {"eV": -0.41, "percent_on_the_guest": 0}, "lowest_empty_orbital": {"eV": 0.63, "percent_on_the_guest": 3}}, "+1": {"nearest_atoms_Å": {"Mo": [2.63, 2.63, 2.68, 2.69, 2.7], "Si": [2.7, 2.72, 2.73, 2.77, 2.79, 3.16, 3.17]}, "guest_off_its_site_Å": 0.01, "largest_move_of_a_host_atom_Å": 0.17, "the_cell's_moment_μB": 1, "moment_on_the_guest_μB": 0.04, "highest_filled_orbital": {"eV": 0.33, "percent_on_the_guest": 3}, "lowest_empty_orbital": {"eV": 0.61, "percent_on_the_guest": 3}}, "0": {"nearest_atoms_Å": {"Mo": [2.64, 2.66, 2.7, 2.7, 2.74], "Si": [2.71, 2.71, 2.73, 2.77, 2.78, 3.15, 3.16]}, "guest_off_its_site_Å": 0.01, "largest_move_of_a_host_atom_Å": 0.17, "the_cell's_moment_μB": 0, "highest_filled_orbital": {"eV": 0.28, "percent_on_the_guest": 3}, "lowest_empty_orbital": {"eV": 0.7, "percent_on_the_guest": 2}}}}}, "structure": {"host": {"relaxed_in": "r²SCAN", "relaxed_by": "our DFT code", "cell": {"a": 4.584, "c": 6.577}, "sites": [["Mo", "3c", 0.5, 0, 0], ["Si", "6i", 0.1639, 0.3278, 0]], "starting_structure": "a calculated one from the Materials Project"}, "defect_in_r²SCAN": {"supercell_vectors_Å": [[0.0, -7.94, -6.577], [0.0, -7.94, 6.577], [-9.168, 0.0, -6.577]], "the_16_nearest_atoms_from_the_guest_by_charge_Å": {"+2": [["Mo", 1.17, 0.71, 2.23], ["Mo", -1.19, 0.71, -2.23], ["Mo", 2.31, -1.3, 0.01], ["Mo", -2.32, -1.3, 0.01], ["Mo", -0.01, 2.7, 0.01], ["Si", 1.2, -0.68, -2.33], ["Si", -1.22, -0.68, 2.32], ["Si", -0.02, -2.72, 0.0], ["Si", 2.37, 1.44, 0.02], ["Si", -2.4, 1.44, -0.01], ["Si", -1.15, -1.95, -2.21], ["Si", 1.14, -1.96, 2.22], ["Si", 1.17, 2.04, -2.21], ["Si", -1.19, 2.04, 2.21], ["Mo", 1.14, -3.26, -2.2], ["Mo", -1.16, -3.26, 2.2]]}}}, "notes": {"on all the methods": ["Charges from +2 to 0 were calculated, in a supercell of 72 atoms whose images lie 10.3 Å apart. There, at one mean-value k-point, away from Γ, VASP relaxed 28 defect structures with PBEsol, and then, with r²SCAN, the best at each charge that the defect held. A relaxation stops, often at its first step in the second functional, once it is predicted to gain under 4 meV more in the first or 8 meV in the second (16 after its first step), and that gain is counted. One that runs out of steps may have up to 50 meV left. The size correction (after Kumagai and Oba) uses a static permittivity of 47 to 55 by axis. That permittivity may not be converged. Of the structures in PBEsol, 12 began from random distortions, at charges of +2, +1 and 0. Where PBEsol left other forms near the best there, the lowest few were relaxed in r²SCAN too. That stage found no clearly lower state that is counted.", "No run was made at a negative charge, since the search stops where PBEsol shows no level of the defect's own for more electrons, so such a state isn't ruled out.", "Only the nearest neighbours are listed, so longer bonds may be left out.", "Every value leaves out spin–orbit coupling, which in r²SCAN hardly changes the host's gap.", "The host was relaxed with its symmetry kept. On a coarser k-mesh that both codes took, VASP's gap with the supercell's PAW files differs from our DFT code's in HSE06 by +0.002 eV (+0.4%), and in DD-RSH-CAM by −0.005 eV (−1.4%).", "DD-RSH-CAM's share of exact exchange comes from the electronic permittivity in r²SCAN, and wasn't made self-consistent. Fitted to the screening in the random-phase approximation on r²SCAN's bands, its inverse range is 1.50 Å⁻¹.", "The search can still miss a lower structure. In 91 settled defects of a random sample, twelve further random starting structures at each charge that they held lowered the least energy at some Fermi level by over 0.1 eV in 11, in r²SCAN's first supercell. The median of those falls was 0.4 eV (17% of the gap), and the largest 1.9 eV. Counting unstable charges too, 27 of 424 states fell by over 0.1 eV. This record's values include no such further random structures.", "To scale any error here, 0.1 eV is 19% of this crystal's gap in HSE06. The tests and other runs of ours that the methods' notes cite mostly used earlier builds of the programs."], "on r²SCAN": ["Aligned by the mean electrostatic potential, HSE06's valence-band top lies 0.21 eV below r²SCAN's, and its conduction-band bottom 0.16 eV above r²SCAN's, whose gap is 0.16 eV with the supercell's settings. Unless it is said below, a deep level stays put while those edges move, so its depth changes by that edge's shift.", "With r²SCAN, VASP also relaxed the states that are stable or nearly so in a larger supercell, of 162 atoms whose images lie 13.2 Å apart, and corrected them likewise. That changed their energies by −0.03 eV at +2, −0.12 eV at +1 and −0.19 eV at 0. In that cell they and the perfect crystal were last relaxed with four k-points in place of one, which by itself changed their energies by up to 0.01 eV, except that a state with a trapped or a widely spread carrier kept one, and takes that change from a state without it. The results include those changes, while the structures are the first cell's. Any other charge takes the change of the nearest one that was repeated. Counting from the valence-band top, the first cell alone gave (+2/+1) shallow, under 0.01 eV from the conduction-band bottom by a hydrogen-like model; (+1/0) shallow, under 0.01 eV from the conduction-band bottom by a hydrogen-like model.", "The level (+2/+1) is shallow: no deeper state of its electron was found by a search that began in PBEsol, and a hydrogen-like model with a calculated band mass of 0.42 free-electron masses binds it by under 0.01 eV. The level (+1/0) is shallow: no deeper state of its electron was found by a search that began in PBEsol, and a hydrogen-like model with a calculated band mass of 0.42 free-electron masses binds it by under 0.01 eV.", "At a charge of +2, it has 5 Mo at 2.61 to 2.70 Å and 7 Si at 2.70 to 3.17 Å, where Si had 7 Si at 2.55 to 3.14 Å and 5 Mo at 2.57 to 2.67 Å.", "The chemical potentials rest on energies at 0 K in r²SCAN, by our DFT code, of the elements, the host and any competing phases, each relaxed within its symmetry and searched for lower magnetic states in small cells. Those phases were picked from lists of known and predicted crystals by earlier calculations and learned potentials' estimates, so one may have been missed. Unmeasured cells that seem to be only the host with a little of the guest weren't counted.", "The formation energy depends only on the difference between the two chemical potentials, and other pairs may give the same."], "on HSE06": ["Our DFT code then relaxed the perfect cell and four of the defect's structures in HSE06, on the same lattice. The perfect cell's atoms hardly moved. The valence-band top and the gap of 0.54 eV are HSE06's by our DFT code for the crystal's own cell, whose atoms were relaxed likewise, but on a k-mesh and with its symmetry kept. That hardly changed the gap.", "A carrier that is widely spread in r²SCAN isn't shown to be localised in the hybrid. Such an electron's level is less sure. The levels beside a charge of 0 aren't settled.", "At each structure's end our DFT code searched for a lower electronic state, with the net spin free. The atoms were held in that search, so it can miss a state that is lower only once they have moved. For the states that count it found none more than 0.03 eV lower.", "With r²SCAN, VASP also relaxed the states that are stable or nearly so in a larger supercell, of 162 atoms whose images lie 13.2 Å apart, and corrected them likewise. That changed their energies by −0.03 eV at +2, −0.12 eV at +1 and −0.19 eV at 0. In that cell they and the perfect crystal were last relaxed with four k-points in place of one, which by itself changed their energies by up to 0.01 eV, except that a state with a trapped or a widely spread carrier kept one, and takes that change from a state without it. HSE06 wasn't run in that cell, and its energies at those charges are given the same changes. Any other charge takes the change of the nearest one that was repeated.", "As the Fermi level rises through the gap, the defect's charge seems to go from +2 to 0. (+2/0) isn't settled, and came out 0.48 eV above the valence-band top and 0.06 eV below the conduction-band bottom. It takes more than one electron at once, but there the charge +1 lies 0.01 eV higher, so near that a negative U isn't shown. No negative state was found to be stable in the gap.", "Counting from the valence-band top, the study from r²SCAN's energies, in the same gap, has (+2/+1) shallow, under 0.01 eV from the conduction-band bottom by a hydrogen-like model; (+1/0) shallow, under 0.01 eV from the conduction-band bottom by a hydrogen-like model.", "At a charge of +2, it has 5 Mo at 2.61 to 2.69 Å and 7 Si at 2.70 to 3.17 Å, where Si had 7 Si at 2.55 to 3.14 Å and 5 Mo at 2.57 to 2.67 Å. At a charge of 0, it has 5 Mo at 2.65 to 2.77 Å and 8 Si at 2.70 to 3.23 Å, where Si had 8 Si at 2.55 to 3.20 Å and 5 Mo at 2.57 to 2.67 Å.", "The defect's own relaxation in HSE06 gained 0.00 eV at +2, 0.01 eV at +1 and 0.03 eV at 0."], "on DD-RSH-CAM": ["Our DFT code then relaxed the perfect cell and four of the defect's structures in DD-RSH-CAM, on the same lattice. The perfect cell's atoms hardly moved. The valence-band top and the gap of 0.36 eV are DD-RSH-CAM's by our DFT code for the crystal's own cell, whose atoms were relaxed likewise, but on a k-mesh and with its symmetry kept. That hardly changed the gap. DD-RSH-CAM's share of exact exchange falls from 100% at short range to 4% at long range, which is the inverse of the crystal's electronic permittivity, and is half way between at 0.3 Å. Where a band edge is made of d levels whose shell isn't full, DD-RSH-CAM's gap can be far too wide: by 1 to 3 eV in the monoxides from MnO to NiO (Liu et al., 2020, J. Phys.: Condens. Matter 32, 015502). In our tests it is 0.7 eV too wide in TiO₂, whose shell is empty, and in LiCoO₂, whose cobalt has no moment, it is 6.5 eV where HSE06 gives 4.2.", "A carrier is widely spread in the hybrid. Such an electron's level is less sure.", "At each structure's end our DFT code searched for a lower electronic state, with the net spin free. The atoms were held in that search, so it can miss a state that is lower only once they have moved. For the states that count it found none more than 0.03 eV lower.", "With r²SCAN, VASP also relaxed the states that are stable or nearly so in a larger supercell, of 162 atoms whose images lie 13.2 Å apart, and corrected them likewise. That changed their energies by −0.03 eV at +2, −0.12 eV at +1 and −0.19 eV at 0. In that cell they and the perfect crystal were last relaxed with four k-points in place of one, which by itself changed their energies by up to 0.01 eV, except that a state with a trapped or a widely spread carrier kept one, and takes that change from a state without it. DD-RSH-CAM wasn't run in that cell, and its energies at those charges are given the same changes. Any other charge takes the change of the nearest one that was repeated.", "As the Fermi level rises through the gap, the defect's charge goes from +2 to +1, then 0. (+2/+1) lies 0.34 eV above the valence-band top and 0.02 eV below the conduction-band bottom. (+1/0) lies 0.35 eV above the valence-band top and 0.01 eV below the conduction-band bottom. No negative state was found to be stable in the gap.", "Counting from the valence-band top, the study from r²SCAN's energies, in HSE06's gap of 0.5 eV, has (+2/+1) shallow, under 0.01 eV from the conduction-band bottom by a hydrogen-like model; (+1/0) shallow, under 0.01 eV from the conduction-band bottom by a hydrogen-like model.", "At a charge of +2, it has 5 Mo at 2.61 to 2.70 Å and 7 Si at 2.70 to 3.17 Å, where Si had 7 Si at 2.55 to 3.14 Å and 5 Mo at 2.57 to 2.67 Å. At a charge of +1, with one unpaired electron and 40% of the atoms' spin on five Mo, it has 5 Mo at 2.63 to 2.70 Å and 7 Si at 2.70 to 3.17 Å, where Si had 7 Si at 2.55 to 3.14 Å and 5 Mo at 2.57 to 2.67 Å. At a charge of 0, it has 5 Mo at 2.64 to 2.74 Å and 7 Si at 2.71 to 3.16 Å, where Si had 7 Si at 2.55 to 3.14 Å and 5 Mo at 2.57 to 2.67 Å.", "The defect's own relaxation in DD-RSH-CAM gained 0.00 eV at +2, 0.00 eV at +1 and 0.01 eV at 0. At a charge of +1 and 0 a carrier has a wide orbital, which in so small a cell gains up to 0.08 eV too much by exchange with itself, so it may be bound that much less.", "The charge +1 is stable by only 0.01 eV, which is within this method's error, so it may not be stable at all."]}, "run_times": ["HSE06 single point, with a search for lower states, in our DFT code (72 atoms): 204 s on 8 vCPUs (AMD EPYC).", "HSE06 relaxation, with a search for lower states, in our DFT code, 5 runs (72 atoms): 83 to 817 s each on 8 vCPUs (AMD EPYC, Intel Xeon).", "HSE06 band edges of the host in our DFT code, 2 runs (9 atoms): 5 to 23 s each on 16 vCPUs (AMD EPYC, Intel Xeon).", "HSE06 relaxation of the host's own cell in our DFT code (9 atoms): 14 s on 8 vCPUs (AMD EPYC).", "DD-RSH-CAM single point, with a search for lower states, in our DFT code (72 atoms): 238 s on 8 vCPUs (AMD EPYC).", "DD-RSH-CAM relaxation, with a search for lower states, in our DFT code, 5 runs (72 atoms): 83 to 1,474 s each on 8 vCPUs (AMD EPYC, Intel Xeon).", "DD-RSH-CAM band edges of the host in our DFT code (9 atoms): 10 s on 16 vCPUs (AMD EPYC).", "DD-RSH-CAM relaxation of the host's own cell in our DFT code (9 atoms): 30 s on 8 vCPUs (Intel Xeon).", "DD-RSH-CAM band edges of the host in our DFT code (9 atoms): 13 s on 8 vCPUs (AMD EPYC).", "HSE06 single point of a reference in our DFT code, 2 runs (2 to 3 atoms): 7 to 22 s each on 8 vCPUs (AMD EPYC).", "r²SCAN single point, with a search for lower states, in our DFT code, 2 runs (72 atoms): 38 to 199 s each on 8 vCPUs (AMD EPYC, Intel Xeon).", "r²SCAN single point of a reference in our DFT code, 2 runs (2 to 3 atoms): 3 to 20 s each on 8 vCPUs (AMD EPYC, Intel Xeon)."]}